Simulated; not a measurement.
{"material": "amorphous SiO₂/largely crystalline HfO₂ with an oxide layer of 75% Ac and 25% Pb", "family": "dipole layers between amorphous silica and largely crystalline hafnia", "design": {"dopant": "Pb", "codopant": "Ac", "share": 75}, "added_cations_1e14_per_cm2": {"Ac": 5.44, "Pb": 1.81}, "method": "Learned potentials made this structure. NEP89 quenched the two films, and PET-MAD relaxed them, and then, with every mass set to 25 u, melted the middle of the stack at 5000 K, held it at 3200 K for 4.5 ps, cooled it to 1400 K in 9 ps and then to 100 K, and relaxed it. r²SCAN at 500 eV (PAW, Γ point, dipole correction) then relaxed it for up to 12 steps, towards 0.12 eV/Å. Atoms tagged 0 stayed where the potentials put them, and those tagged 2 moved as one body. The undoped stacks' and crystalline oxides' values were calculated beforehand in the DFT code, with the same PAW files. A threshold shift is the vacuum step of a blank, which is the same stack with a layer of HfO₂, less this stack's.", "check_against_measurements": "This method missed its check: for six elements, differences between mean shifts were 0.32 V off, where 0.25 was allowed and predicting no change gives 0.44. That supports a large change's direction, and not its size. The other quantities are unchecked. No measured shift was compared for Ac. No measured shift was compared for Pb.", "limits": "There is no silicon channel, gate metal or fixed charge, and the layer was put at the interface by hand. The potentials have no explicit long-range electrostatics. PET-MAD's energies favour large dipoles more than r²SCAN's do, so it probably exaggerates differences between layers. The slab's free faces can set its gap. The melt's height is fixed by an assumed volume for each oxide, which the added thickness mostly repeats.", "note": "This is one small glass. Its step scatters from glass to glass by 0.6 to 1.2 V, depending on the layer, so only the mean of many is a prediction. A state's shares are as the DFT code divides it among the atoms, and another division would give other shares.", "zero_of_the_shifts": "The blank only adds HfO₂ to HfO₂, which should shift nothing, yet its vacuum step lies 0.26 ± 0.05 V from that of the stack with no layer, for an unknown cause. So the zero of these shifts is unsure by about that much, and those from the blank were mostly more negative than the measured ones.", "threshold_shift_of_all_cells_V": {"mean": -0.815, "standard_error": 0.072, "cells": 127, "mean_from_the_stack_with_no_layer": -0.549}, "r2SCAN": {"vacuum_step_hafnia_less_silica_eV": -0.218, "slab_gap_eV": 3.145, "highest_filled_state_shares": {"Si": 0.0, "O": 0.73, "Hf": 0.05, "Ac": 0.01, "Pb": 0.21}, "lowest_empty_state_shares": {"Si": 0.01, "O": 0.36, "Hf": 0.01, "Ac": 0.02, "Pb": 0.59}, "threshold_shift_V": -1.2, "largest_force_left_eV_per_angstrom": 0.09, "dopants": {"Ac": {"effective_coordination_number": 5.56, "oxygen_bond_angstrom": 2.555, "share_of_its_oxygens_on_Si": 0.48, "share_of_its_oxygens_on_Hf": 0.7}, "Pb": {"effective_coordination_number": 2.98, "oxygen_bond_angstrom": 2.301, "share_of_its_oxygens_on_Si": 0.29, "share_of_its_oxygens_on_Hf": 1.0}}, "Si_O_Si_bridges": 41, "oxygens_on_one_Si": 14, "O_O_bonds": 0}, "structure_from_the_learned_potentials": {"cell_angstrom": [10.5, 10.5, 30.0], "elements": "Si O O Si Si Si Si O O Si Si O Si O O O O O O Si O O Si O O O O Si O Si O Si O O O O O O Si O O O Si O Si O Si Si O Si O Si Si O O Si O O O O O O O Si O Si O O O O O O O O O Hf Hf Hf O O O Hf O Hf O Hf O Hf Hf Hf O O O Hf O O Hf Hf O O Hf Hf O O O Hf O O Hf O O Hf O O O O O Hf Hf O O Hf O O Hf O O Hf Hf O O O O O O O O O O O Hf O O O Ac O O Pb Ac Ac O O O O O Pb Ac Ac Ac O O O O", "tags": "0001100000110101011101100110010111110111010011111000110111100100101010101212122222122221221121121121212111221112112121221122122221112112112111221111111111111111111", "positions_angstrom": [[0.76, 0.581, 5.994], [4.452, 4.374, 8.16], [8.65, 3.185, 6.883], [6.421, 1.845, 15.603], [9.921, 5.284, 10.457], [4.683, 7.5, 6.694], [5.706, 1.906, 6.087], [0.191, 9.733, 6.701], [2.17, 0.05, 5.342], [8.631, 1.666, 6.294], [6.164, 7.378, 10.662], [4.552, 7.518, 10.478], [9.533, 9.768, 7.844], [6.488, 3.475, 11.835], [4.379, 6.017, 6.081], [0.498, 4.49, 11.307], [1.183, 1.844, 6.92], [1.81, 1.868, 11.458], [8.478, 5.079, 11.179], [5.764, 2.195, 12.548], [5.341, 3.475, 5.822], [4.119, 2.198, 12.456], [3.628, 6.458, 15.527], [3.704, 10.429, 7.597], [3.813, 7.754, 8.05], [9.945, 7.821, 14.287], [10.216, 6.851, 10.024], [9.352, 4.511, 7.487], [2.787, 3.875, 6.183], [7.238, 4.903, 12.198], [4.206, 8.718, 5.703], [4.478, 3.773, 16.648], [10.347, 9.556, 9.278], [4.656, 5.309, 16.132], [6.116, 0.771, 11.882], [8.217, 0.473, 10.41], [7.197, 1.58, 5.544], [6.775, 8.768, 11.28], [3.218, 4.392, 9.236], [7.006, 6.924, 9.343], [8.646, 0.603, 7.537], [2.676, 5.804, 14.411], [1.56, 3.396, 7.131], [2.054, 3.38, 8.676], [3.261, 7.385, 9.506], [6.046, 2.272, 14.101], [0.388, 8.336, 10.258], [3.289, 2.231, 11.032], [2.01, 8.276, 10.027], [7.62, 7.162, 7.842], [9.89, 1.242, 5.301], [4.726, 0.668, 8.627], [6.805, 10.346, 10.719], [0.086, 8.77, 11.784], [8.622, 8.436, 7.839], [10.194, 9.109, 13.339], [5.782, 10.216, 9.421], [3.588, 3.801, 10.673], [4.51, 7.787, 15.123], [9.582, 4.357, 9.083], [0.354, 4.46, 6.852], [0.87, 10.084, 13.954], [4.675, 0.869, 5.367], [4.265, 4.461, 6.536], [9.994, 2.314, 13.08], [3.661, 10.243, 5.972], [2.67, 5.883, 9.431], [8.454, 5.859, 7.258], [8.063, 1.927, 15.626], [5.608, 1.663, 7.704], [6.322, 6.256, 11.837], [6.298, 7.531, 6.955], [0.096, 5.333, 21.162], [6.557, 1.602, 24.697], [0.15, 8.362, 21.056], [5.119, 1.601, 23.171], [0.824, 10.356, 20.36], [10.375, 5.096, 23.167], [6.232, 10.35, 22.884], [9.002, 5.095, 24.635], [3.706, 6.856, 22.691], [10.369, 1.6, 23.168], [9.198, 4.83, 19.217], [5.117, 8.602, 23.177], [3.704, 10.354, 22.688], [7.705, 10.349, 24.269], [8.964, 3.341, 22.683], [2.042, 7.291, 20.924], [7.707, 6.848, 24.269], [7.708, 3.346, 24.267], [4.939, 1.732, 21.024], [2.58, 9.132, 20.633], [3.746, 8.606, 24.649], [2.284, 5.462, 18.257], [7.608, 7.663, 20.241], [8.958, 6.851, 22.684], [7.53, 9.597, 20.922], [4.3, 10.423, 20.21], [1.305, 8.601, 24.696], [1.016, 6.775, 19.208], [2.455, 6.851, 24.273], [0.004, 3.472, 20.179], [6.24, 3.349, 22.876], [0.024, 1.651, 21.074], [6.844, 8.628, 16.31], [3.767, 3.261, 20.53], [0.991, 3.348, 22.876], [6.563, 5.097, 24.696], [9.704, 1.103, 14.686], [2.939, 9.862, 15.977], [3.46, 6.541, 19.716], [2.456, 3.348, 24.27], [5.946, 3.042, 16.627], [9.179, 10.141, 19.96], [0.984, 6.85, 22.883], [5.284, 8.648, 21.09], [0.982, 10.352, 22.882], [9.486, 6.696, 20.048], [2.452, 10.352, 24.273], [8.998, 8.601, 24.639], [4.091, 10.483, 18.257], [7.309, 7.286, 17.744], [3.748, 1.601, 24.645], [3.713, 3.347, 22.687], [5.461, 6.731, 20.064], [6.232, 6.852, 22.885], [1.311, 5.098, 24.696], [10.369, 8.601, 23.169], [5.124, 5.098, 23.172], [2.769, 6.932, 16.864], [6.519, 5.753, 18.755], [0.896, 4.904, 17.032], [8.954, 10.351, 22.682], [4.95, 4.89, 21.009], [6.434, 0.068, 19.758], [6.558, 8.6, 24.699], [1.925, 4.011, 19.863], [0.54, 2.45, 15.48], [1.305, 1.604, 24.697], [1.024, 10.018, 18.479], [4.878, 9.3, 16.804], [10.284, 2.459, 18.44], [3.751, 5.1, 24.641], [8.998, 1.595, 24.642], [9.988, 2.036, 10.854], [5.714, 0.463, 15.969], [2.603, 1.31, 20.074], [8.602, 0.724, 18.096], [1.762, 3.638, 13.796], [2.043, 1.42, 17.348], [5.396, 8.037, 18.354], [9.987, 10.452, 16.356], [3.877, 1.368, 9.808], [9.25, 7.608, 18.219], [7.621, 5.098, 13.718], [3.126, 9.684, 13.849], [7.455, 7.434, 14.315], [9.175, 4.166, 16.836], [0.564, 8.345, 16.74], [3.842, 3.821, 18.201], [3.388, 2.984, 15.744], [7.967, 6.164, 16.238], [8.876, 10.051, 13.49]]}, "structure_after_r2SCAN": {"cell_angstrom": [10.5, 10.5, 30.0], "elements": "Si O O Si Si Si Si O O Si Si O Si O O O O O O Si O O Si O O O O Si O Si O Si O O O O O O Si O O O Si O Si O Si Si O Si O Si Si O O Si O O O O O O O Si O Si O O O O O O O O O Hf Hf Hf O O O Hf O Hf O Hf O Hf Hf Hf O O O Hf O O Hf Hf O O Hf Hf O O O Hf O O Hf O O Hf O O O O O Hf Hf O O Hf O O Hf O O Hf Hf O O O O O O O O O O O Hf O O O Ac O O Pb Ac Ac O O O O O Pb Ac Ac Ac O O O O", "tags": "0001100000110101011101100110010111110111010011111000110111100100101010101212122222122221221121121121212111221112112121221122122221112112112111221111111111111111111", "positions_angstrom": [[0.76, 0.581, 5.994], [4.452, 4.374, 8.16], [8.65, 3.185, 6.883], [6.363, 1.746, 15.412], [9.982, 5.311, 10.417], [4.683, 7.5, 6.694], [5.706, 1.906, 6.087], [0.191, 9.733, 6.701], [2.17, 0.05, 5.342], [8.631, 1.666, 6.294], [6.188, 7.347, 10.664], [4.58, 7.491, 10.476], [9.533, 9.768, 7.844], [6.646, 3.518, 11.682], [4.379, 6.017, 6.081], [0.54, 4.501, 11.272], [1.183, 1.844, 6.92], [1.897, 1.914, 11.564], [8.555, 5.302, 11.151], [5.947, 2.234, 12.419], [5.341, 3.475, 5.822], [4.323, 2.13, 12.335], [3.731, 6.388, 15.358], [3.704, 10.429, 7.597], [3.813, 7.754, 8.05], [10.054, 7.706, 14.188], [10.336, 6.823, 9.853], [9.352, 4.511, 7.487], [2.787, 3.875, 6.183], [7.352, 4.936, 12.166], [4.206, 8.718, 5.703], [4.431, 3.668, 16.442], [10.444, 9.54, 9.205], [4.716, 5.164, 15.865], [6.387, 0.809, 11.813], [8.326, 0.291, 10.197], [7.197, 1.58, 5.544], [6.796, 8.746, 11.246], [3.221, 4.39, 9.245], [7.004, 6.901, 9.326], [8.646, 0.603, 7.537], [2.763, 5.893, 14.18], [1.56, 3.396, 7.131], [2.054, 3.38, 8.676], [3.292, 7.377, 9.516], [6.192, 2.422, 13.964], [0.444, 8.308, 10.182], [3.357, 2.233, 11.046], [2.074, 8.301, 10.03], [7.62, 7.162, 7.842], [9.89, 1.242, 5.301], [4.726, 0.668, 8.627], [6.901, 10.3, 10.644], [0.054, 8.672, 11.687], [8.622, 8.436, 7.839], [10.198, 9.005, 13.248], [5.776, 10.22, 9.418], [3.621, 3.808, 10.668], [4.664, 7.706, 15.025], [9.582, 4.357, 9.083], [0.354, 4.46, 6.852], [0.832, 10.088, 13.745], [4.675, 0.869, 5.367], [4.265, 4.461, 6.536], [9.76, 2.181, 12.857], [3.661, 10.243, 5.972], [2.681, 5.884, 9.42], [8.454, 5.859, 7.258], [8.004, 1.735, 15.539], [5.608, 1.663, 7.704], [6.34, 6.237, 11.838], [6.298, 7.531, 6.955], [0.085, 5.242, 20.956], [6.492, 1.502, 24.488], [0.111, 8.25, 20.863], [5.054, 1.501, 22.962], [0.779, 10.255, 20.18], [10.31, 4.996, 22.958], [6.167, 10.25, 22.675], [8.937, 4.995, 24.426], [3.641, 6.756, 22.483], [10.304, 1.5, 22.959], [9.098, 4.771, 19.037], [5.052, 8.502, 22.968], [3.639, 10.254, 22.48], [7.64, 10.249, 24.06], [8.899, 3.241, 22.475], [1.982, 7.171, 20.711], [7.642, 6.749, 24.06], [7.643, 3.246, 24.058], [4.876, 1.63, 20.823], [2.544, 9.004, 20.406], [3.681, 8.506, 24.44], [2.197, 5.332, 18.031], [7.545, 7.576, 20.016], [8.892, 6.751, 22.475], [7.476, 9.514, 20.724], [4.247, 10.32, 19.972], [1.24, 8.501, 24.487], [0.962, 6.669, 18.991], [2.39, 6.751, 24.064], [-0.11, 3.374, 19.959], [6.176, 3.249, 22.667], [-0.039, 1.562, 20.871], [6.88, 8.76, 16.309], [3.688, 3.14, 20.306], [0.926, 3.248, 22.667], [6.498, 4.997, 24.488], [9.659, 1.025, 14.512], [2.853, 9.675, 15.821], [3.372, 6.371, 19.528], [2.392, 3.248, 24.061], [5.866, 2.868, 16.507], [9.131, 10.03, 19.808], [0.919, 6.75, 22.674], [5.231, 8.553, 20.9], [0.917, 10.252, 22.674], [9.446, 6.613, 19.84], [2.388, 10.252, 24.064], [8.933, 8.501, 24.43], [4.073, 10.512, 18.026], [7.257, 7.298, 17.647], [3.683, 1.501, 24.436], [3.648, 3.247, 22.479], [5.367, 6.626, 19.865], [6.168, 6.752, 22.676], [1.246, 4.998, 24.487], [10.304, 8.501, 22.96], [5.059, 4.998, 22.963], [2.86, 6.773, 16.71], [6.396, 5.698, 18.536], [0.794, 4.921, 16.743], [8.889, 10.251, 22.473], [4.881, 4.776, 20.823], [6.381, -0.027, 19.558], [6.493, 8.5, 24.49], [1.828, 3.84, 19.601], [0.412, 2.42, 15.268], [1.24, 1.504, 24.489], [0.976, 9.928, 18.321], [4.844, 9.253, 16.639], [10.155, 2.396, 18.226], [3.686, 5.0, 24.432], [8.933, 1.496, 24.433], [10.092, 1.942, 10.689], [5.546, 0.38, 15.539], [2.551, 1.195, 19.907], [8.572, 0.531, 17.842], [1.616, 3.808, 13.69], [1.896, 1.357, 17.132], [5.27, 8.001, 18.206], [10.065, 10.401, 16.178], [3.833, 1.383, 9.753], [9.227, 7.561, 18.059], [7.763, 5.096, 13.674], [3.095, 9.729, 13.706], [7.403, 7.536, 14.218], [9.001, 4.125, 16.62], [0.604, 8.194, 16.567], [3.782, 3.756, 17.983], [3.313, 2.923, 15.535], [7.891, 6.23, 16.126], [8.811, 9.842, 13.423]]}, "run_times": ["melt and quench of 2 cells with the learned potential PET-MAD, 64 runs (163 atoms): 2,033 to 6,212 s each on 4 vCPUs (AMD EPYC, Intel Xeon).", "r²SCAN relaxation, 128 runs (163 atoms): 341 to 1,994 s each on 16 vCPUs (AMD EPYC, Intel Xeon).", "HSE06 single point, 4 runs (163 atoms): 802 to 1,280 s each on 16 vCPUs (AMD EPYC, Intel Xeon)."]}